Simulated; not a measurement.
{"formula": "NaFeCl14", "space_group": "P1", "property": "Bader charges", "method": {"name": "r²SCAN+rVV10, with Bader's analysis of the density", "program": "our DFT code", "known_error": "In our tests on over 100 crystals, our DFT code's and VASP's mean charges of an element differed by 0.01 e in the median, and by about 0.3 e at most, in perchlorates, where our DFT code's match a calculation with all the electrons."}, "notes": ["Sites are numbered by element in the order of the structure's list, and are given only where an element's atoms differ by 0.05 e or more.", "A Bader charge is not an oxidation state: in a salt it's usually smaller, and in an alloy it also counts how the atoms share the space.", "Our own script averages the atoms' charges, and gives any maximum of the density on a bond between two like atoms of a non-metal or metalloid to those atoms.", "The remaining notes are on the crystal's structure and ground state.", "Without a U, the gap in r²SCAN+rVV10 of a compound with moments on an open d shell can be several times too narrow.", "r²SCAN+rVV10 can choose the wrong magnetic order, or give one to a crystal that really has none."], "caution": "The crystal's structure or ground state is in some doubt; see the notes after the results.", "values": {"mean_charges_e": {"Na": 0.9, "Fe": 1.5, "Cl": -0.17}, "charges_of_unlike_sites_e": {"Cl1": -0.04, "Cl2": -0.03, "Cl3": -0.3, "Cl4": -0.45, "Cl5": -0.05, "Cl6": -0.05, "Cl7": -0.02, "Cl8": 0.02, "Cl9": -0.35, "Cl10": -0.32, "Cl11": -0.47, "Cl12": -0.38, "Cl13": 0.02, "Cl14": 0.02}, "mean_basin_volumes_Å3": {"Na": 9.7, "Fe": 8.9, "Cl": 27.9}}, "structure": {"cell": {"a": 5.986, "b": 8.196, "c": 9.058, "alpha": 107.84, "beta": 98.67, "gamma": 96.68}, "sites": [["Na", "1a", 0, 0, 0], ["Fe", "1a", 0.6388, 0.6753, 0.6858], ["Cl", "1a", -0.217, 0.3416, 0.5302], ["Cl", "1a", 0.3271, 0.7813, 0.0871], ["Cl", "1a", 0.3898, 0.195, 0.9743], ["Cl", "1a", -0.0303, 0.8096, 0.6643], ["Cl", "1a", 0.0333, 0.3871, 0.1067], ["Cl", "1a", 0.2011, 0.1692, 0.3337], ["Cl", "1a", 0.6267, 0.9161, 1.227], ["Cl", "1a", 0.6908, 0.1903, 0.6561], ["Cl", "1a", 0.3402, 0.5172, 0.7031], ["Cl", "1a", 0.5393, -0.0546, 0.8165], ["Cl", "1a", 0.8236, 0.6439, 0.9051], ["Cl", "1a", 0.4916, 0.6538, 0.4448], ["Cl", "1a", 0.8384, 0.5106, 0.2554], ["Cl", "1a", 1.1091, 0.0076, 0.4513]], "relaxed_in": "r²SCAN+rVV10", "starting_structure": "a calculated one from the Alexandria database"}, "ground_state": {"method": "r²SCAN+rVV10", "program": "our DFT code", "energy_above_hull_meV_per_atom": 104, "magnetic_order": "antiferromagnetic"}, "notes_on_the_results": {"notes": ["The remaining notes are on the crystal's structure and ground state.", "The crystal's relaxation moved far from the starting structure."]}, "run_times": {"this_property": ["Our DFT code, r²SCAN+rVV10 single point with Bader charges (32 atoms, 48 k-points, spin-polarised): 1.9 min on 16 vCPUs (Intel Xeon)."]}}